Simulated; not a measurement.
{"formula": "K4TcO4", "space_group": "C2/m", "property": "a calculation that gave no result", "of": {"calculation": "magnetocrystalline anisotropy", "settings": {"functional": "r2SCAN", "self-consistent": false}}, "method": {"name": "magnetocrystalline anisotropy, for the crystal as relaxed in r²SCAN", "program": "dft"}, "notes": ["The remaining notes are on the crystal's structure and ground state.", "r²SCAN can choose the wrong magnetic order, or give one to a crystal that really has none."], "caution": "The crystal's structure or ground state is in some doubt; see the notes after the results.", "structure": {"cell": {"a": 9.255, "b": 6.328, "c": 6.171, "beta": 106.8}, "sites": [["K", "4i", 0.1938, 0, 0.5796], ["K", "4i", 0.3781, 0, 0.1348], ["Tc", "2a", 0, 0, 0], ["O", "8j", 0.1064, 0.2133, 0.1955]], "relaxed_in": "r²SCAN", "starting_structure": "a calculated one from the Open Quantum Materials Database"}, "ground_state": {"method": "r²SCAN", "program": "dft", "energy_above_hull_meV_per_atom": 31, "magnetic_order": "antiferromagnetic", "kind_of_order_is_decided_in_this_method": false}, "notes_on_the_results": {"notes": ["The anisotropy is not settled, since second variation couldn't be solved, and self-consistent runs alone aren't made for an order of so low a symmetry. The finest k-mesh has 42 points, with a smearing of 0.05 eV.", "The remaining notes are on the crystal's structure and ground state.", "The magnetic order is undecided, since the lowest states are too close to rank with confidence.", "The gap depends on the order: in r²SCAN and on the same k-points, another state, with a net moment of 1.0 μB per formula unit, has a gap that is 0.13 eV narrower.", "Without a U, the gap in r²SCAN of a compound with moments on an open d shell can be several times too narrow."]}, "run_times": {"this_calculation": ["r²SCAN single point with force-theorem magnetic anisotropy, stopped by an error (18 atoms, 42 k-points, spin-polarised): 46 s on 16 vCPUs (Intel Xeon).", "r²SCAN single point (18 atoms, 42 k-points, spin-polarised): 30 s on 4 vCPUs (Intel Xeon).", "pymatgen, Ewald sums of magnetic dipoles: 1 s on 4 vCPUs (Intel Xeon).", "Together these used 14 vCPU-minutes."]}}